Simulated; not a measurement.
{"formula": "C18H22N4O6", "space_group": "P-1", "property": "band gap under pressure", "method": {"name": "r²SCAN+rVV10, from cells of slightly less and more volume with the shape and atoms relaxed, at 0 K", "program": "dft", "known_error": "In our tests of r²SCAN on nine mostly stiff crystals without moments, the gap's dE/d ln V was on average 1.0 eV from the measured one and its dE/dP 7 meV per GPa, though a soft crystal's error per GPa can be many times that."}, "notes": ["Its molecules, chains or layers are only weakly bound to one another, so the modulus, and any slope per GPa, is rough.", "The remaining notes are on the crystal's structure and ground state.", "In a crystal of molecules, the gap in r²SCAN+rVV10 was typically 35 to 45% narrower than by G₀W₀ in our tests."], "values": {"gap_slope_with_pressure_meV_per_GPa": -120, "gap_slope_with_log_volume_eV": 1.64, "least_direct_gap_slope_with_log_volume_eV": 1.36, "hydrostatic_bulk_modulus_GPa": 13.6}, "structure": {"cell": {"a": 4.988, "b": 5.277, "c": 16.575, "alpha": 100.09, "beta": 92.16, "gamma": 92.05}, "sites": [["C", "2i", 0.0336, 0.2426, 0.0797], ["C", "2i", 0.0769, 0.0766, 0.1423], ["C", "2i", 0.0791, 0.4853, 0.4611], ["C", "2i", 0.0949, 0.905, 0.7929], ["C", "2i", 0.117, 0.7773, 0.2606], ["C", "2i", 0.2446, 0.2476, 0.4523], ["C", "2i", 0.2804, 0.9009, 0.1391], ["C", "2i", 0.3002, 0.7489, 0.1991], ["C", "2i", 0.4343, 0.2166, 0.3833], ["H", "2i", 0.06, 0.5259, 0.5924], ["H", "2i", 0.1125, 0.0732, 0.4426], ["H", "2i", 0.1288, 0.6606, 0.3082], ["H", "2i", 0.2104, 0.6569, 0.4624], ["H", "2i", 0.2178, 0.4145, -0.0047], ["H", "2i", 0.2525, 0.7673, 0.7861], ["H", "2i", 0.2835, 0.0024, 0.6624], ["H", "2i", 0.3604, 0.2395, 0.5091], ["H", "2i", 0.432, 0.2545, 0.0532], ["H", "2i", 0.4189, 0.8801, 0.0897], ["H", "2i", 0.4545, 0.6098, 0.1991], ["O", "2i", 0.1904, 0.6667, 0.9302], ["O", "2i", 0.4073, 0.9782, 0.6139], ["O", "2i", 0.4426, 0.3508, 0.3303], ["N", "2i", 0.0752, 0.051, 0.7353], ["N", "2i", 0.2414, 0.2873, 0.0349]], "relaxed_in": "r²SCAN+rVV10", "starting_structure": "a measured one from the Crystallography Open Database"}, "ground_state": {"method": "r²SCAN+rVV10", "program": "dft", "energy_above_hull_meV_per_atom": 150, "band_gap_eV": 3.21, "magnetic_order": "none"}, "notes_on_the_results": {"notes": ["With 2% less and more volume (steps of 0.02 in ln V), and the shape and atoms relaxed, the pressure changes by +0.29 and −0.25 GPa, which is a bulk modulus of 13.6 GPa. Each 1% of volume changes a by 0.24%, b by 0.58% and c by 0.13%, and the angles too.", "The r²SCAN+rVV10 gap changes by −34 meV when squeezed and by +32 meV when stretched, so dE/d ln V is 1.64 eV and dE/dP is −120.4 meV per GPa.", "The least direct gap changes by −28 meV when squeezed and by +27 meV when stretched, so its dE/d ln V is 1.36 eV and its dE/dP is −99.7 meV per GPa.", "The remaining notes are on the crystal's structure and ground state.", "Its volume ends 7% smaller than in the measured structure from which it began. The calculation leaves out thermal and zero-point expansion."]}, "run_times": {"this_property": ["r²SCAN+rVV10 relaxation in a fixed cell, 11 runs (50 atoms, 98 k-points): from 24 s (4 steps) to 2.2 min (10 steps) on 16 vCPUs, summing to 13 min.", "r²SCAN+rVV10 single point with band energies, 3 runs (50 atoms, 30 k-points, bands at 49 k-points): 15 to 18 s each on 16 vCPUs (Intel Xeon), summing to 49 s.", "Together these used 3.7 vCPU-hours."]}}